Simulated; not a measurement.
{"material": "amorphous SiO₂/largely crystalline HfO₂ with an oxide layer of 75% Li and 25% Eu", "family": "dipole layers between amorphous silica and largely crystalline hafnia", "design": {"dopant": "Li", "codopant": "Eu", "share": 25}, "added_cations_1e14_per_cm2": {"Eu": 1.81, "Li": 5.44}, "method": "Learned potentials made this structure. NEP89 quenched the two films, and PET-MAD relaxed them, and then, with every mass set to 25 u, melted the middle of the stack at 5000 K, held it at 3200 K for 4.5 ps, cooled it to 1400 K in 9 ps and then to 100 K, and relaxed it. r²SCAN in VASP at 420 eV (PAW, Γ point, dipole correction) then relaxed it for up to 12 steps, towards 0.12 eV/Å. Atoms tagged 0 stayed where the potentials put them, and those tagged 2 moved as one body. A threshold shift is the vacuum step of a blank, which is the same stack with a layer of HfO₂, less this stack's. The learned potential is poor for open 4f shells, so it melted Y in place of Eu, and only the DFT relaxation tells the two apart. There Eu is trivalent, with its 4f electrons held in the core, so their levels are left out of the gap. Our DFT code has no PAW file of Eu, Gd or Yb with 4f in the core, so VASP calculated these cells. The undoped ones are our DFT code's.", "check_against_measurements": "This method missed its check: for six elements, differences between mean shifts were 0.32 V off, where 0.25 was allowed and predicting no change gives 0.44. That supports a large change's direction, and not its size. The other quantities are unchecked. No measured shift was compared for Eu. No measured shift was compared for Li.", "limits": "There is no silicon channel, gate metal or fixed charge, and the layer was put at the interface by hand. The potentials have no explicit long-range electrostatics. PET-MAD's energies favour large dipoles more than r²SCAN's do, so it probably exaggerates differences between layers. The slab's free faces can set its gap. The melt's height is fixed by an assumed volume for each oxide, which the added thickness mostly repeats.", "note": "This is one small glass. Its step scatters from glass to glass by 0.6 to 1.2 V, depending on the layer, so only the mean of many is a prediction. A state's shares are of its weight inside VASP's PAW spheres, and another division would give other shares.", "zero_of_the_shifts": "The blank only adds HfO₂ to HfO₂, which should shift nothing, yet its vacuum step lies 0.26 ± 0.05 V from that of the stack with no layer, for an unknown cause. So the zero of these shifts is unsure by about that much, and those from the blank were mostly more negative than the measured ones.", "threshold_shift_of_all_cells_V": {"mean": -0.708, "standard_error": 0.075, "cells": 128, "mean_from_the_stack_with_no_layer": -0.443}, "r2SCAN": {"vacuum_step_hafnia_less_silica_eV": -0.305, "slab_gap_eV": 4.196, "highest_filled_state_shares": {"O": 0.94, "Si": 0.0, "Hf": 0.06, "Li": 0.0, "Eu": 0.01}, "lowest_empty_state_shares": {"O": 0.33, "Si": 0.11, "Hf": 0.37, "Li": 0.03, "Eu": 0.16}, "threshold_shift_V": -1.265, "largest_force_left_eV_per_angstrom": 0.152, "dopants": {"Eu": {"effective_coordination_number": 5.52, "oxygen_bond_angstrom": 2.316, "share_of_its_oxygens_on_Si": 0.36, "share_of_its_oxygens_on_Hf": 1.0}, "Li": {"effective_coordination_number": 3.01, "oxygen_bond_angstrom": 1.975, "share_of_its_oxygens_on_Si": 0.65, "share_of_its_oxygens_on_Hf": 0.65}}, "Si_O_Si_bridges": 39, "oxygens_on_one_Si": 18, "O_O_bonds": 0}, "structure_from_the_learned_potentials": {"cell_angstrom": [10.5, 10.5, 28.0], "elements": "O Si Si O O Si Si O O Si O O O O O O Si Si O O O O O Si O O O O O Si O O Si Si Si O O O O O Si O Si O O Si O Si O O O O O O Si Si Si O Si O Si O O O O O Si Si Si O O O O O O O Hf O O Hf Hf O Hf O Hf O O Hf O O O Hf O O Hf O Hf O O Hf O O O O Hf O O O Hf Hf O O O Hf O Hf O Hf O O O Hf O Hf O Hf O O O Hf O O Hf O O Hf O Hf O O O Hf O O Li O Li Eu O O Li O O Li Eu Li Li O", "tags": "01110110100100100000110011110000010110001101001101000110001101001101100012212112121121211212222111121122221221122221211121122112121112212211212211111111111111", "positions_angstrom": [[3.617, 1.126, 7.381], [0.478, 5.988, 12.644], [6.408, 1.376, 15.752], [8.137, 0.908, 10.156], [2.63, 7.328, 5.555], [8.202, 7.136, 12.676], [2.905, 1.874, 11.379], [6.095, 4.151, 5.792], [7.812, 8.701, 12.646], [1.507, 3.139, 6.177], [9.418, 0.23, 6.008], [1.759, 8.452, 9.827], [2.141, 4.634, 5.938], [0.182, 6.115, 6.0], [6.308, 2.927, 10.149], [10.441, 2.784, 5.845], [6.279, 2.517, 5.982], [1.749, 6.162, 6.331], [7.219, 9.412, 6.86], [8.988, 1.961, 7.931], [3.509, 0.542, 12.133], [0.533, 4.422, 13.061], [2.459, 2.173, 5.281], [8.832, 9.543, 6.961], [8.289, 6.484, 11.08], [5.111, 9.093, 13.074], [9.775, 8.442, 10.402], [5.99, 0.538, 11.369], [9.32, 8.074, 6.565], [2.61, 7.685, 8.65], [4.846, 8.746, 6.321], [6.202, 2.205, 7.581], [6.778, 5.261, 6.782], [8.142, 6.206, 17.984], [9.443, 6.507, 6.936], [0.264, 0.478, 9.948], [7.895, 2.285, 12.32], [1.699, 2.822, 7.772], [9.465, 6.393, 8.568], [7.808, 2.2, 5.53], [0.633, 9.425, 10.53], [5.583, 6.651, 11.025], [3.26, 8.761, 6.098], [1.889, 6.543, 13.268], [5.09, 1.649, 5.265], [9.194, 1.832, 6.306], [2.92, 1.55, 9.815], [4.777, 10.046, 11.837], [9.324, 9.931, 8.46], [0.355, 6.093, 10.981], [3.969, 6.852, 8.964], [2.619, 8.9, 7.576], [6.53, 4.688, 8.282], [9.685, 6.764, 13.246], [7.062, 1.759, 11.097], [3.077, 2.262, 8.408], [6.088, 8.315, 7.228], [6.265, 6.781, 6.737], [9.645, 6.821, 10.163], [1.443, 2.039, 12.044], [3.602, 1.123, 5.75], [3.642, 3.253, 11.808], [8.343, 5.433, 6.437], [1.749, 6.509, 7.938], [4.359, 9.688, 18.48], [7.597, 5.345, 16.679], [5.746, 3.326, 8.659], [9.382, 0.87, 9.134], [5.009, 7.663, 9.975], [5.972, 8.356, 8.86], [3.092, 10.142, 5.248], [4.138, 3.494, 8.508], [1.702, 1.246, 16.86], [0.277, 7.903, 20.729], [0.325, 9.654, 22.684], [6.306, 8.389, 16.66], [1.691, 9.653, 21.209], [9.072, 4.998, 18.558], [10.145, 1.122, 14.142], [6.94, 2.646, 21.227], [5.574, 8.129, 18.541], [5.529, 0.901, 20.739], [5.483, 0.943, 18.546], [3.795, 4.405, 14.668], [9.532, 4.397, 22.319], [2.327, 9.534, 14.508], [8.384, 9.65, 22.749], [4.174, 4.465, 18.782], [2.429, 4.354, 17.692], [8.051, 4.396, 20.94], [1.298, 2.618, 19.214], [6.94, 6.147, 21.227], [3.127, 9.651, 22.743], [8.386, 6.15, 22.749], [1.691, 2.652, 21.206], [6.532, 0.378, 14.513], [8.257, 9.404, 17.228], [7.235, 0.861, 17.086], [4.145, 2.446, 18.768], [6.943, 9.648, 21.223], [6.863, 6.407, 18.998], [1.661, 9.538, 19.062], [5.57, 2.646, 22.7], [5.524, 4.396, 20.741], [1.69, 6.153, 21.209], [2.806, 7.903, 20.925], [9.872, 2.978, 17.318], [8.055, 7.898, 20.936], [9.53, 7.899, 22.319], [0.538, 4.303, 18.556], [4.05, 6.713, 18.618], [5.526, 7.892, 20.74], [8.385, 2.646, 22.752], [9.532, 0.9, 22.318], [5.571, 6.144, 22.7], [1.359, 0.498, 13.546], [0.274, 4.401, 20.727], [0.828, 0.755, 18.484], [6.985, 2.911, 15.603], [8.908, 7.578, 17.749], [0.327, 2.652, 22.684], [2.473, 3.779, 13.346], [4.939, 1.335, 16.454], [4.273, 4.4, 22.321], [5.569, 9.648, 22.69], [2.792, 7.702, 14.7], [1.337, 6.18, 19.108], [2.808, 0.9, 20.923], [6.94, 2.612, 19.007], [4.273, 7.899, 22.321], [8.352, 9.156, 15.3], [5.15, 4.384, 17.166], [7.938, 3.376, 17.442], [2.804, 4.405, 20.925], [0.326, 6.15, 22.685], [2.315, 7.734, 18.401], [0.279, 0.906, 20.727], [4.274, 0.899, 22.32], [6.925, 9.64, 19.05], [9.772, 0.089, 17.574], [8.057, 0.899, 20.932], [6.558, 8.758, 14.554], [3.128, 2.651, 22.736], [3.128, 6.153, 22.74], [5.279, 7.138, 12.753], [4.735, 7.219, 14.767], [8.0, 9.431, 10.91], [3.228, 2.678, 16.394], [0.932, 9.672, 12.063], [7.022, 6.572, 13.666], [10.363, 1.47, 16.011], [2.095, 7.488, 16.506], [4.357, 9.009, 10.644], [9.805, 2.673, 12.832], [5.76, 5.244, 15.283], [8.341, 0.719, 13.675], [6.754, 5.32, 10.595], [2.355, 2.172, 14.422]]}, "structure_after_r2SCAN": {"cell_angstrom": [10.5, 10.5, 28.0], "elements": "O Si Si O O Si Si O O Si O O O O O O Si Si O O O O O Si O O O O O Si O O Si Si Si O O O O O Si O Si O O Si O Si O O O O O O Si Si Si O Si O Si O O O O O Si Si Si O O O O O O O Hf O O Hf Hf O Hf O Hf O O Hf O O O Hf O O Hf O Hf O O Hf O O O O Hf O O O Hf Hf O O O Hf O Hf O Hf O O O Hf O Hf O Hf O O O Hf O O Hf O O Hf O Hf O O O Hf O O Li O Li Eu O O Li O O Li Eu Li Li O", "tags": "01110110100100100000110011110000010110001101001101000110001101001101100012212112121121211212222111121122221221122221211121122112121112212211212211111111111111", "positions_angstrom": [[3.617, 1.126, 7.381], [0.442, 5.921, 12.632], [6.393, 1.264, 15.771], [8.305, 1.048, 10.262], [2.63, 7.328, 5.555], [8.236, 7.232, 12.676], [2.98, 1.861, 11.4], [6.095, 4.151, 5.792], [7.974, 8.814, 12.65], [1.507, 3.139, 6.177], [9.418, 0.23, 6.008], [1.799, 8.434, 9.84], [2.141, 4.634, 5.938], [0.182, 6.115, 6.0], [6.281, 2.89, 10.124], [10.441, 2.784, 5.845], [6.279, 2.517, 5.982], [1.749, 6.162, 6.331], [7.219, 9.412, 6.86], [8.988, 1.961, 7.931], [3.666, 0.566, 12.144], [0.43, 4.349, 13.03], [2.459, 2.173, 5.281], [8.832, 9.543, 6.961], [8.293, 6.56, 11.084], [5.198, 9.04, 13.037], [9.823, 8.461, 10.367], [6.142, 0.458, 11.308], [9.32, 8.074, 6.565], [2.61, 7.685, 8.65], [4.846, 8.746, 6.321], [6.202, 2.205, 7.581], [6.778, 5.261, 6.782], [8.049, 6.081, 17.99], [9.443, 6.507, 6.936], [0.365, 0.47, 9.849], [7.714, 2.549, 12.343], [1.699, 2.822, 7.772], [9.465, 6.393, 8.568], [7.808, 2.2, 5.53], [0.677, 9.434, 10.496], [5.594, 6.619, 11.006], [3.26, 8.761, 6.098], [1.865, 6.425, 13.279], [5.09, 1.649, 5.265], [9.194, 1.832, 6.306], [2.976, 1.562, 9.828], [4.885, 10.025, 11.825], [9.324, 9.931, 8.46], [0.34, 6.072, 10.974], [3.969, 6.852, 8.964], [2.619, 8.9, 7.576], [6.53, 4.688, 8.282], [9.689, 6.749, 13.248], [7.084, 1.815, 11.12], [3.077, 2.262, 8.408], [6.088, 8.315, 7.228], [6.265, 6.781, 6.737], [9.652, 6.847, 10.159], [1.512, 1.956, 12.058], [3.602, 1.123, 5.75], [3.637, 3.271, 11.851], [8.343, 5.433, 6.437], [1.749, 6.509, 7.938], [4.292, 9.602, 18.504], [7.535, 5.222, 16.676], [5.746, 3.326, 8.659], [9.439, 0.883, 9.131], [5.02, 7.65, 9.972], [5.972, 8.356, 8.86], [3.092, 10.142, 5.248], [4.138, 3.494, 8.508], [1.629, 1.106, 16.888], [0.194, 7.835, 20.728], [0.242, 9.586, 22.683], [6.192, 8.34, 16.698], [1.608, 9.584, 21.208], [9.006, 4.884, 18.549], [10.13, 0.896, 14.174], [6.857, 2.578, 21.227], [5.483, 8.042, 18.582], [5.446, 0.832, 20.738], [5.411, 0.862, 18.566], [3.659, 4.369, 14.678], [9.449, 4.328, 22.319], [2.367, 9.415, 14.424], [8.301, 9.582, 22.748], [4.124, 4.416, 18.795], [2.361, 4.296, 17.761], [7.968, 4.327, 20.94], [1.245, 2.545, 19.223], [6.857, 6.078, 21.226], [3.044, 9.582, 22.743], [8.303, 6.082, 22.748], [1.608, 2.583, 21.206], [6.513, 0.234, 14.563], [8.179, 9.305, 17.289], [7.226, 0.785, 17.115], [4.111, 2.383, 18.78], [6.86, 9.58, 21.222], [6.771, 6.292, 19.005], [1.578, 9.484, 19.078], [5.487, 2.578, 22.699], [5.441, 4.327, 20.74], [1.607, 6.084, 21.208], [2.723, 7.835, 20.924], [9.825, 2.817, 17.389], [7.971, 7.83, 20.935], [9.447, 7.83, 22.318], [0.48, 4.237, 18.601], [3.972, 6.643, 18.662], [5.443, 7.823, 20.74], [8.302, 2.577, 22.752], [9.449, 0.831, 22.317], [5.488, 6.076, 22.699], [1.38, 0.433, 13.552], [0.191, 4.333, 20.727], [0.73, 0.692, 18.506], [6.934, 2.813, 15.624], [8.792, 7.47, 17.771], [0.244, 2.584, 22.684], [2.371, 3.724, 13.345], [4.92, 1.228, 16.481], [4.19, 4.332, 22.321], [5.486, 9.58, 22.69], [2.754, 7.589, 14.725], [1.258, 6.125, 19.113], [2.725, 0.832, 20.922], [6.879, 2.524, 19.015], [4.19, 7.831, 22.321], [8.28, 8.979, 15.357], [5.046, 4.333, 17.15], [7.905, 3.243, 17.466], [2.721, 4.336, 20.924], [0.243, 6.082, 22.685], [2.248, 7.683, 18.444], [0.196, 0.838, 20.726], [4.191, 0.83, 22.319], [6.853, 9.552, 19.062], [9.722, -0.066, 17.569], [7.974, 0.83, 20.932], [6.435, 8.638, 14.652], [3.044, 2.583, 22.735], [3.044, 6.085, 22.74], [5.246, 7.103, 12.732], [4.702, 7.17, 14.755], [7.955, 9.594, 10.949], [3.166, 2.61, 16.426], [0.967, 9.691, 12.025], [7.02, 6.683, 13.635], [10.323, 1.268, 16.038], [2.082, 7.448, 16.538], [4.395, 9.006, 10.642], [9.444, 2.541, 13.119], [5.742, 5.058, 15.208], [8.659, -0.286, 13.928], [6.819, 5.308, 10.64], [2.231, 2.129, 14.438]]}, "run_times": ["melt and quench of 2 cells with the learned potential PET-MAD, 64 runs (158 atoms): 2,385 to 8,023 s each on 4 vCPUs (AMD EPYC, Intel Xeon).", "r²SCAN relaxation in VASP, 128 runs (158 atoms): 841 to 3,343 s each on 16 vCPUs (AMD EPYC, Intel Xeon).", "HSE06 single point in VASP, 4 runs (158 atoms): 1,158 to 1,667 s each on 16 vCPUs (AMD EPYC, Intel Xeon)."]}